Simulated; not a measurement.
{"formula": "CoNi2AuAl4", "space_group": "R-3m", "property": "plasma frequency and Fermi velocity", "method": {"name": "r²SCAN", "program": "The DFT code and BoltzTraP2 26.3.1", "known_error": "In our tests on 28 metals, its plasma frequencies missed the measured ones by 13% in the median and were mostly too high, most of all in the magnets Fe and FeSn, at 1.7 and 2.6 times the measured."}, "notes": ["BoltzTraP2 interpolated the bands from 1909 irreducible k-points. The sums over the Fermi surface are at 300 K, without spin–orbit coupling. The plasma frequency is Drude's, unscreened. All electrons are taken to have one mean free path λ, which isn't calculated. Correlations that make electrons heavier are left out.", "These are the figures of the magnetic order that is given, and can change much with that order.", "The remaining notes are on the crystal's structure and ground state.", "r²SCAN puts the magnetic metals Cr, Fe and Co too low in energy beside many of their compounds, so one that has been made can seem unstable, most of all where that element is among its competing phases.", "r²SCAN can give a metal moments that are too large, or that the real one lacks, and can choose the wrong order."], "values": {"plasma_frequency_eV": 4.6, "rms_fermi_velocity_1e5_m_per_s": 6.52, "resistivity_times_mean_free_path_1e-16_ohm_m2": 16.0, "lowest_plasma_frequency_eV": 2.71, "highest_plasma_frequency_eV": 5.3, "resistivity_times_mean_free_path_along_best_axis_1e-16_ohm_m2": 12.1, "resistivity_times_mean_free_path_along_worst_axis_1e-16_ohm_m2": 46.6}, "structure": {"cell": {"a": 4.138, "c": 20.762}, "sites": [["Co", "3a", 0, 0, 0], ["Ni", "6c", 0, 0, 0.2548], ["Au", "3b", 0, 0, 0.5], ["Al", "6c", 0, 0, 0.117], ["Al", "6c", 0, 0, 0.3707]], "relaxed_in": "r²SCAN", "starting_structure": "a calculated one from the Alexandria database"}, "ground_state": {"method": "r²SCAN", "program": "dft", "energy_above_hull_meV_per_atom": 74, "magnetic_order": "antiferromagnetic"}, "notes_on_the_results": {"notes": ["The plasma frequency is 5.30 eV in the ab plane and 2.71 along c, with a root mean square of 4.60. On their own k-mesh, these sums have 0.24 states per eV and atom at the Fermi level.", "The resistivity times λ is 12.1 × 10⁻¹⁶ Ω m² in the ab plane and 46.6 along c, with a harmonic mean of 16.0."]}, "run_times": {"this_property": ["r²SCAN single point with band energies, 13 runs (16 atoms, 432 k-points, spin-polarised): from 16 s (bands at 49 k-points) to 51 s (bands at 320 k-points) on 16 vCPUs, summing to 7.0 min.", "BoltzTraP2, band interpolation and Boltzmann transport, 5 runs (16 atoms, 20 bands): from 9 s (49 irreducible k-points) to 41 s (1,909 irreducible k-points) on 4 vCPUs (Intel Xeon), summing to 1.8 min.", "Together these used 2.0 vCPU-hours."]}}